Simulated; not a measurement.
{"formula": "YRh4Si2", "space_group": "Pnma", "property": "relaxed structure and formation energy", "method": {"name": "r²SCAN", "program": "dft", "known_error": "On alloys and other crystals with few anions or none in our tests, it missed measured formation enthalpies by 0.05 eV per atom and volumes by 1.5% on average. Its competing phases and elements may have used one too. Put on one zero, their energies agreed within 0.13 meV per atom in nine of ten, but about one magnetic run in fifty ended in another state."}, "notes": ["A learned potential took the relaxation's first steps, and DFT finished it. No distortion of lower symmetry was looked for, except any that an order of spins or orbitals brings, so the crystal may be unstable against one.", "The hull is built from a list of measured and predicted phases of these elements, in the same method. Most of those were relaxed by a learned potential and then loosely by DFT, which in a few left the potential's cell as it was.", "In our tests the cohesive energies of 22 transition metals missed by 0.4 eV per atom on average, and a compound carries its elements' errors in proportion.", "The states at the Fermi level are averaged over about 0.1 eV.", "A label such as Rh1 counts that element's sites, in the structure's order.", "The formation energy is relative to hcp Y (ferromagnetic in r²SCAN, unlike the real metal; the moments lower it by about 40 meV per atom), fcc Rh and diamond Si.", "Our list of phases has no other structure of this formula, so none was compared."], "values": {"formation_energy_eV_per_atom": -1.0, "energy_above_hull_meV_per_atom": 8, "cohesive_energy_eV_per_atom": 6.03, "band_gap_eV": 0.0, "states_at_fermi_level_per_eV_per_atom": 0.35, "unenhanced_sommerfeld_coefficient_mJ_per_K2_per_mol_of_atoms": 0.83, "density_g_per_cm3": 8.93, "volume_Å3_per_atom": 14.79, "magnetic_order": "none", "dimensions_of_bonding": 3, "is_polar": false, "nearest_neighbours_Å": {"Rh–Si": 2.32, "Y–Rh": 2.76}, "neighbours": {"Y": "11 Rh at 2.76 to 3.13 Å and 2 Si at 3.00 Å [3 more Si at 3.17 to 3.23 Å]", "Rh1": "4 Si (1 at 2.38, 1 at 2.52 and 2 at 2.57 Å), 5 Rh (1 at 2.66, 2 at 2.88 and 2 at 2.91 Å) and 3 Y (2 at 2.85 and 1 at 3.09 Å)", "Rh2": "4 Si (1 at 2.46, 2 at 2.52 and 1 at 2.62 Å), 6 Rh (3 at 2.82, 2 at 2.89 and 1 at 3.06 Å) and 3 Y (1 at 3.12 and 2 at 3.13 Å)", "Rh3": "3 Si (1 at 2.44 and 2 at 2.45 Å), 6 Rh at 2.66 to 3.10 Å and 3 Y (2 at 2.76 and 1 at 3.05 Å)", "Rh4": "4 Si (1 at 2.32, 2 at 2.48 and 1 at 2.61 Å), 7 Rh (3 at 2.82, 2 at 2.88 and 2 at 3.10 Å) and 2 Y at 2.98 and 3.08 Å", "Si1": "7 Rh at 2.32 to 2.57 Å and 2 Y at 3.00 Å [1 more Y at 3.17 Å]", "Si2": "8 Rh at 2.44 to 2.62 Å [cube]"}, "shortest_distances_of_other_pairs_Å": {"Si–Si": 3.2}, "lowest_mixture_of_other_formulas": [{"formula": "Y2Rh12Si7", "space_group": "P-3", "share_of_atoms": 0.667, "formation_energy_eV_per_atom": -1.022, "structure_is_from": "Alexandria"}, {"formula": "YRh3Si2", "space_group": "Imma", "share_of_atoms": 0.191, "formation_energy_eV_per_atom": -1.132, "structure_is_from": "the Materials Project"}, {"formula": "YRh2", "space_group": "Fd-3m", "share_of_atoms": 0.143, "formation_energy_eV_per_atom": -0.774, "structure_is_from": "the Materials Project"}], "energy_above_that_mixture_meV_per_atom": 8}, "structure": {"cell": {"a": 11.206, "b": 4.091, "c": 9.035}, "sites": [["Y", "4c", 0.1757, 0.25, 0.1492], ["Rh", "4c", -0.0002, 0.25, 0.8852], ["Rh", "4c", 0.1544, 0.25, 0.4933], ["Rh", "4c", 0.2308, 0.25, 0.8185], ["Rh", "4c", 0.4411, 0.25, 0.1734], ["Si", "4c", 0.3637, 0.25, 0.412], ["Si", "4c", 0.442, 0.25, 0.8841]], "relaxed_in": "r²SCAN", "before_relaxation": {"source": "a calculated one from the Materials Cloud three-dimensional crystals database, as copied in the data set Massive Atomic Diversity", "space_group": "Pnma", "cell": {"a": 11.16, "b": 4.065, "c": 8.964}, "sites": [["Y", "4c", 0.1752, 0.25, 0.1485], ["Rh", "4c", 0, 0.25, 0.8846], ["Rh", "4c", 0.1555, 0.25, 0.4936], ["Rh", "4c", 0.2303, 0.25, 0.8151], ["Rh", "4c", 0.4409, 0.25, 0.1725], ["Si", "4c", 0.3635, 0.25, 0.4124], ["Si", "4c", 0.4413, 0.25, 0.8843]]}}, "notes_on_the_results": {"notes": ["The relaxed crystal is itself among the listed phases, one built by analogy with a form of YRh₄Ge₂.", "No lower state came from starting with parallel spins."]}, "run_times": {"relaxation_and_ground_state": ["The learned potential PET-MAD, first guess at the structure, which DFT may not use (28 atoms): 19 s on 4 vCPUs (Intel Xeon).", "r²SCAN single point (28 atoms, 30 k-points, spin-polarised): 54 s on 4 vCPUs (AMD EPYC).", "r²SCAN single point, 4 runs (28 atoms): from 10 s (84 k-points, light settings) to 21 s (84 k-points, spin-polarised, light settings) on 16 vCPUs (AMD EPYC), summing to 73 s.", "r²SCAN relaxation (28 atoms, 108 k-points, 6 steps): 28 s on 16 vCPUs (AMD EPYC).", "r²SCAN single point with band energies (28 atoms, 120 k-points, bands at 135 k-points): 51 s on 16 vCPUs (AMD EPYC).", "Together these used 45 vCPU-minutes."]}}